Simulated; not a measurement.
{"formula": "ScMg", "space_group": "Pm-3m", "property": "phonon-limited electrical resistivity", "method": {"name": "An attempt at harmonic phonons and their coupling to the electrons by linear response in r²SCAN, without spin–orbit coupling, and then at the Boltzmann equation, whose result our own script scales to the converged plasma energy", "program": "dft", "known_error": "In our tests it gave 0.35 to 1.6 times the measured resistivities of 37 compounds, and typically 0.85 times."}, "notes": ["The DFT code relaxed the crystal again in r²SCAN, where its volume is the same. Linear response gave its harmonic phonons and their coupling to the electrons, on a mesh that stands for a supercell 15 Å wide. The electrons' smearing of 0.4 eV, with which the phonons were calculated, can hide a weak charge-density wave. For the sums over the Fermi surface, the phonons and their coupling were interpolated onto a much denser mesh."], "caution": "Some of these results are doubtful; see the notes after them.", "structure": {"cell": {"a": 3.598}, "sites": [["Sc", "1a", 0, 0, 0], ["Mg", "1b", 0.5, 0.5, 0.5]], "relaxed_in": "r²SCAN", "starting_structure": "a calculated one from the Materials Project"}, "values": {"resistivity_300K_microohm_cm": null}, "ground_state": {"method": "r²SCAN", "program": "dft", "energy_above_hull_meV_per_atom": 0, "magnetic_order": "antiferromagnetic", "kind_of_order_is_decided_in_this_method": false}, "notes_on_the_results": {"notes": ["No value is given. The ground state has moments, which a run in PBEsol didn't keep, and this calculation is of the crystal without them.", "The run's numbers follow all the same. They may be far off.", "By the Boltzmann equation, phonons give a perfect crystal 21.5 μΩ cm at 300 K.", "Carriers, in r²SCAN: a plasma energy of 4.50 eV, 1.35 states per eV per atom at the Fermi level, and a root mean square speed of 0.37 × 10⁶ m/s. The density of states is averaged over much less than 0.1 eV, and a mean over that range differs from it.", "Scattering: λ = 0.31, and λ_tr = 0.40 with each collision counted by how much it turns the current. Half of λ_tr comes from phonons under 16.1 meV. The lifetime, by Drude's formula, is 11.2 fs.", "In μΩ cm, the resistivity is 1207 λ_tr over the square of the plasma energy in eV, times 0.95 for how fully 300 K excites the phonons, and times 0.95 for the rest: the current favours the states that scatter least, and the bands change within kT of the Fermi level. With only the temperature and the phonons' excitation changed, as in Ziman's formula, it rises by 0.369% per K at 300 K, and falls to 3.1 μΩ cm at 77 K, where that formula errs high. Half of the resistivity at 77 K comes from phonons under 13.6 meV.", "The mean free path, weighted by the current, is 5.48 nm. A square wire 8 nm wide along an edge of the cubic cell would have 34.3 μΩ cm, if its walls scatter every electron diffusely. Wires in other directions may differ: in our two tests on cubic metals, they gave up to 7% more in NiAl, and about twice as much in ReO₃.", "By Drude's formula, the resistivity is scaled from the plasma energy on the Fermi surface's mesh to the converged one. The mean free path isn't scaled, and its change with the mesh isn't given. With an eighth of the points on the mesh for the Fermi surface, the resistivity comes out 5% lower, and the wire's differs by 9%. The full mesh's density of states is within 3% of the converged one. The phonons' own mesh wasn't refined. At q = (0.5, 0, 0) and q = (0.5, 0.5, 0) in the reciprocal axes of the cell that is given, where a distortion would double the primitive cell, the phonons are merely interpolated, so an instability there could be missed.", "The Fermi level lies on a narrow peak, where the density of states is 29% above its mean over about 0.2 eV either way. The smeared phonons don't feel that peak, and scattering would wash it out, so λ may be too high. Spin fluctuations are left out, and if they are strong here they would add to the resistivity.", "The remaining notes are on the crystal's structure and ground state.", "The magnetic order is undecided, since the lowest states are too close to rank with confidence. DFT often gives a metal weak moments that the real one lacks, so this one's may not be real.", "In its magnetic order, a distortion strains the crystal by up to 0.8%, which is averaged out in the structure that is given."]}, "run_times": {"this_property": ["r²SCAN single point (2 atoms, 256 k-points): 4 s on 4 vCPUs (AMD EPYC).", "r²SCAN relaxation, 2 runs (2 atoms, 2 steps): 7 s (4,394 k-points) and 8 s (2,048 k-points) on 4 vCPUs (AMD EPYC).", "r²SCAN DFPT electron–phonon coupling with its ground state, Boltzmann resistivity and Eliashberg equations (2 atoms, 1,458 k-points, 54-point q-mesh, 27,648-point fine k- and q-mesh): 11 min on 16 vCPUs (AMD EPYC).", "Together these used 3.0 vCPU-hours."]}}